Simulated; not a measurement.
{"formula": "MnCO3", "space_group": "P2/c", "property": "magnetocrystalline anisotropy and orbital moments", "method": {"name": "r²SCAN with spin–orbit coupling, by second variation with a local stand-in for r²SCAN's exchange–correlation kernel in the spins' response", "program": "dft", "known_error": "On insulators with first-row d³ or high-spin d⁵ ions in our tests, it missed the measured anisotropy by up to 0.35 meV per magnetic atom."}, "notes": ["Spin–orbit coupling is added to the collinear state by second variation. In r²SCAN the spin moments within atomic spheres are Mn ±4.24 μB. This calculation leaves out the U, so its moments and gap differ from the ground state's. Without spin–orbit coupling, and on a rough k-mesh, the gap is about 3.4 eV.", "The finest k-mesh has 384 points, with 123 empty bands and a smearing of 0.05 eV.", "The anisotropy is for 0 K, and includes the dipolar energy.", "The remaining notes are on the crystal's structure and ground state.", "A real form can lie above another if it is made at high pressure or temperature. DFT can also misrank two forms, as r²SCAN puts rutile above anatase, and hcp Co above bcc.", "In our tests on oxides of divalent Mn or Ni, the gap in r²SCAN with a U was mostly too narrow, by up to 1.8 eV.", "r²SCAN+U can choose the wrong magnetic order, or give one to a crystal that really has none."], "structure": {"cell": {"a": 3.81, "b": 4.796, "c": 6.105, "beta": 106.09}, "sites": [["Mn", "2e", 0, 0.1864, 0.25], ["C", "2f", 0.5, 0.6858, 0.25], ["O", "2f", 0.5, 0.4174, 0.25], ["O", "4g", 0.2365, 0.1789, 0.6158]], "relaxed_in": "r²SCAN+U (U = 1.7 eV on Mn)", "starting_structure": "a calculated one from the Open Quantum Materials Database"}, "values": {"anisotropy_constant_MJ_per_m3": 0.15, "anisotropy_energy_meV_per_magnetic_atom": 0.051, "easy_axis": "c", "hard_axis": "[1 0 0.17]", "direction_is_clear_of_the_known_error": false}, "ground_state": {"method": "r²SCAN+U", "program": "dft", "energy_above_hull_meV_per_atom": 35, "magnetic_order": "antiferromagnetic"}, "notes_on_the_results": {"notes": ["In the calculated order, spins are parallel out to 3.54 Å, and opposed in all of the Mn–Mn pairs at 3.81 Å and in none at 4.29 Å. The real crystal's pattern can be another.", "The easiest direction comes out as c. Spins along b cost 0.051 meV per magnetic atom more, and along [1 0 0.17], the hardest, 0.194. The barrier between the first two is K = 0.154 MJ/m³. In our tests on insulators semilocal functionals have missed by as much as this K, so which direction is easiest is in some doubt.", "In meV per magnetic atom, the energy along b less that along c is made of +0.0334 from spin–orbit coupling in second variation and +0.0180 from the dipolar fields of every atom's moment, an anion's too (without a sample's shape). Half the change in each element's spin–orbit energy is Mn +0.0348, C +0.0002, O −0.0010. That splits what two elements cause together equally between them, and would add up to the first part if second order were exact.", "Orbital moments within atomic spheres are all under 0.002 μB.", "The remaining notes are on the crystal's structure and ground state.", "The crystal's relaxation began in space group P-1 with 10 atoms in the primitive cell, and ended within 0.03 Å of the higher symmetry of space group P2/c.", "The crystal lies 35 meV per atom above another structure of this formula, a measured one (COD 2101387) in space group R-3c."]}, "run_times": {"this_property": ["r²SCAN single point with force-theorem magnetic anisotropy, 2 runs (20 atoms, 48 k-points, spin-polarised): 32 s and 2.9 min (384-point k-mesh for the non-self-consistent bands) on 16 vCPUs (Intel Xeon).", "pymatgen, Ewald sums of magnetic dipoles: 1 s on 4 vCPUs (Intel Xeon).", "Together these used 56 vCPU-minutes."]}}